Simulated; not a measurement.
{"formula": "CaLa6Zn2", "space_group": "C2/m", "property": "magnetic ground state among collinear orders", "method": {"name": "r²SCAN", "program": "dft", "known_error": "On metals with no moment on V to Ni or in an f shell in our tests, it told rightly whether a magnet has a net moment or is an antiferromagnet in 4 of 7, gave moments to 7 of 18 that have no magnetic order, and made weak magnets' moments several times too large. Its competing phases and elements may have used any of our builds. Put on one zero, their energies agreed within 0.13 meV per atom in nine of ten, but about one magnetic run in fifty ended in another state."}, "notes": ["The moments are spins alone, and a site's is that within a sphere whose radius is about 0.4 of its atom's shortest bond.", "A label such as La1 counts that element's sites, in the structure's order.", "The polarisation is averaged over about 0.1 eV."], "caution": "Some of these results are doubtful; see the notes after them.", "values": {"magnetic_order": "ferromagnetic", "kind_of_order_is_decided_in_this_method": false, "net_moment_μB_per_formula_unit": 0.45, "magnetisation_T": 0.018, "site_moments_μB": {"La1": -0.06, "La2": 0.05, "La3": 0.11}, "spin_polarisation_at_fermi_level_percent": 4, "list_of_orders": [{"order": "parallel spins", "energy_meV_per_magnetic_atom": -8.9}, {"order": "no moments", "energy_meV_per_magnetic_atom": 0}]}, "structure": {"cell": {"a": 13.237, "b": 3.804, "c": 12.425, "beta": 109.68}, "sites": [["Ca", "2a", 0, 0, 0], ["La", "4i", 0.03, 0, 0.3265], ["La", "4i", 0.3063, 0, 0.1278], ["La", "4i", 0.3071, 0, 0.4035], ["Zn", "4i", 0.3563, 0, 0.8031]], "relaxed_in": "r²SCAN", "starting_structure": "a calculated one from the Alexandria database"}, "ground_state": {"method": "r²SCAN", "program": "dft", "energy_above_hull_meV_per_atom": 12}, "notes_on_the_results": {"notes": ["By their coarse meshes of k-points, the list's energies can be several meV off.", "The magnetic order is undecided, since a rougher run with opposed spins, which are slight within the atomic spheres, ended near or below parallel spins and wasn't followed up. The values are for the lowest of the other states. DFT often gives a metal weak moments that the real one lacks, so this one's may not be real.", "No state is clearly lower than this one, of those found from nine collinear starts. The list's distances and energies, per magnetic atom, are from rougher runs with fewer k-points, on the structure relaxed from parallel spins. With the two compared states relaxed and with the full k-points, the best other state lies 10.9 meV per magnetic atom higher. One rougher run, whose opposed spins are slight within the atomic spheres, ended 0.1 meV per magnetic atom below parallel spins, and isn't counted among the other states. So parallel spins may lead by less or not at all. The atoms that count as magnetic here are 2/3 of the La."]}}